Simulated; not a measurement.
{"formula": "K2InCrBr6", "space_group": "P2_1/c", "property": "Bader charges", "method": {"name": "r²SCAN+U+rVV10 (U = 1 eV on Cr), with Bader's analysis of the density", "program": "our DFT code", "known_error": "In our tests on over 100 crystals, our DFT code's and VASP's mean charges of an element differed by 0.01 e in the median, and by about 0.3 e at most, in perchlorates, where our DFT code's match a calculation with all the electrons."}, "notes": ["A Bader charge is not an oxidation state: in a salt it's usually smaller, and in an alloy it also counts how the atoms share the space.", "Our own script averages the atoms' charges, and gives any maximum of the density on a bond between two like atoms of a non-metal or metalloid to those atoms.", "The remaining notes are on the crystal's structure and ground state.", "In our tests on five chlorides and bromides, the gap in r²SCAN with a U was up to 1.5 eV too narrow.", "r²SCAN+U+rVV10 can choose the wrong magnetic order, or give one to a crystal that really has none."], "structure": {"cell": {"a": 7.312, "b": 7.91, "c": 13.022, "beta": 124.4}, "sites": [["K", "4e", 0.2873, 0.086, 0.7544], ["In", "2a", 0, 0, 0], ["Cr", "2d", 0.5, 0, 0.5], ["Br", "4e", 0.1745, 0.0192, 0.2731], ["Br", "4e", 0.2581, 0.6673, 0.0475], ["Br", "4e", 0.383, 0.2213, 0.0472]], "relaxed_in": "r²SCAN+U+rVV10 (U = 1 eV on Cr)", "starting_structure": "a calculated one from the Alexandria database"}, "values": {"mean_charges_e": {"K": 0.86, "In": 0.83, "Cr": 1.45, "Br": -0.67}, "mean_basin_volumes_Å3": {"K": 22.1, "In": 26.1, "Cr": 10.6, "Br": 38.2}}, "ground_state": {"method": "r²SCAN+U+rVV10", "program": "our DFT code", "energy_above_hull_meV_per_atom": 53, "magnetic_order": "antiferromagnetic"}, "run_times": {"this_property": ["Our DFT code, r²SCAN+U+rVV10 single point with Bader charges (40 atoms, 32 k-points, spin-polarised): 2.2 min on 16 vCPUs (Intel Xeon)."]}}